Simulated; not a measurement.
{"film": "amorphous Ga–Zn oxide (Ga:Zn = 2:1)", "defect": "an oxygen vacancy", "method": "Plane-wave PAW DFT in VASP 6.6.1, with the potentials In_d, Ga_d_GW, Zn, O and H, at 450 eV, in a periodic amorphous cell of about 72 metal atoms, made self-consistent at the one k-point (¼, ¼, ¼). Each run begins with a rough one in PBEsol, which in a charged cell gives a BRMIX warning, as it starts from neutral atoms. Every run is a single point at a structure that r²SCAN relaxed in our DFT code, in a cell that a learned potential had quenched. A defect's structure is a minimum from a search about one site. It needn't be the lowest there, nor its charge the stable one. The cell has one defect for about 100 O, and a uniform background cancels any charge. Its O are matched to the perfect film's by the least movement, which also names any vacant site, and a distance from the defect is from the nearest of that site and its H. The O K edge is the absorption of X-rays by one O's 1s electron, in the dipole approximation, as the mean of three polarisations. The cell is made self-consistent, without spin, with a whole 1s electron or half of one taken from that O and from the cell, in the meta-GGA r²SCAN or LAK. With that density held, the empty levels are found at four special k-points. A line's energy is its level, plus the cost in total energy of the whole hole in the same functional, plus one constant for each method, which puts crystalline ZnO's highest peak at 537.6 eV, the median of seven published spectra, which span 1.1 eV. Lines are Gaussians, 1 eV wide at half height, and there are no vibrations or excitations of a second electron. Everything is for 528 to 548 eV. The edge is where the cross-section first reaches 0.25 Mb, the mean energy is weighted by it, and a peak is a maximum that stands out by 3% of the highest. An initial-state shift is the depth of r²SCAN's 1s level with no hole, less the mean in the perfect cell. For that, the levels of the half of the atoms that lie furthest from the defect are aligned with the perfect cell's. The O is the hydroxyl's, or at a vacancy the one within 4 Å whose level the vacancy changes most, up or down. It's compared with the O at the same site of the perfect film. A film's spectrum would be the mean over all its O. The initial-state shifts aren't corrected for the charged defect's periodic images or background. In, Ga and Zn count as bonded to O within 2.65, 2.35 and 2.5 Å, and to H within 2.45, 2.2 and 2.25, and H to O within 1.3.", "film's_making": "The film is modelled by 8 cubic, periodic and stoichiometric cells of 168 atoms, with no surface and no hydrogen of their own. A learned potential cooled each from a melt, at 10 K/ps from 1,900 to 700 K, at no pressure. r²SCAN relaxed the cells to zero pressure, though a cube keeps a shear stress of about 1 GPa, and aged them: it put a vacancy (neutral, and +2) or a proton at each O, or a hydride beside each metal atom, relaxed, undid that and relaxed again, and kept any form that was over 0.04 eV lower with no O–O or metal–metal bond. A wider search can still find lower ones. A sputtered or ALD film isn't made so, and its structure may differ.", "known_errors": "At three sites in r²SCAN with a whole hole, a 3×3×3 mesh in place of the four k-points changed the cross-section by 1% on average, and moved the edge and peaks by at most 0.1 eV, though a faint peak can come or go. No larger cell was tried, and no second code has repeated a spectrum.", "lab_check": "Six measured peaks of crystalline β-Ga₂O₃, In₂O₃ and Mg(OH)₂ were compared with our nearest ones. On the scale that we had fixed beforehand, from the highest peaks of ZnO and MgO, r²SCAN's with a whole hole were 1.0 eV off on average, or 30% of the peaks' spacing, which misses our bar of 15%. That matched different peaks of MgO, so after seeing the spectra we set the scale here on ZnO alone. On it the miss is 0.5 eV (15%) with a whole hole in either functional, which is no fresh test. Half a hole does as well on the oxides, but gives no separate first peak in the hydroxide. The heights weren't checked, and we found no measured spectrum of a film like these or of a defect.", "series": "O K edges: oxygen vacancies in amorphous Ga–Zn oxide (Ga:Zn = 2:1)", "cell": {"name": "cell 4, site 104", "atoms_with_no_defect": "Ga48 Zn24 O96", "side_Å": 12.8, "film's_density_g/cm³": 5.08}, "charge": "+2", "metals_about_the_vacant_site_in_the_perfect_film": "Ga2Zn", "atoms_within_4_Å_of_the_defect_or_described_below,_by_their_numbers_in_this_cell,_xyz_in_Å": "the vacant site: 0.00 0.00 0.00; O 84: 0.90 1.59 0.30; Ga 43: 1.53 0.47 -1.07; O 105: 0.54 -0.84 -1.89; Ga 34: 0.69 0.79 1.94; Zn 70: -0.74 -2.37 -0.54; O 102: 1.71 -0.67 2.08; O 153: -1.07 0.50 2.53; O 163: -1.54 -2.16 1.27; O 116: 2.81 -0.81 -0.80; O 118: -1.97 -1.57 -2.05; O 130: 1.56 1.99 -2.13; Ga 3: 0.73 3.23 -0.69; Ga 47: 3.14 -1.16 0.99; O 98: 1.14 -3.27 -0.71; Ga 17: -1.74 -1.23 2.83; Ga 28: -2.53 0.15 -2.51; O 156: -3.04 1.36 -1.28; Ga 4: 1.96 -2.22 -2.01; O 108: -1.09 0.86 -3.40; Ga 2: 0.13 -0.52 -3.71; O 109: -0.75 3.36 -1.71; O 99: 0.83 2.26 3.12", "about_this_form": ["A wider search in r²SCAN has since found a lower form at this site and charge."], "O": "atom 84", "is": "the most changed O within 4 Å", "neighbours_(and_how_many_O_each_metal_has)": "Ga at 1.84 Å (4 O), Ga at 1.88 Å (4 O), Ga at 1.92 Å (5 O)", "from_the_defect_Å": 1.85, "in_the_perfect_film": "Ga at 1.82 Å (4 O), Ga at 1.89 Å (5 O), Ga at 2.00 Å (5 O)", "moved_from_there_Å": 1.0, "initial-state_shift_in_r²SCAN_eV": 1.13, "of_which_the_change_from_the_perfect_film_eV": 1.15, "absorption_in_the_perfect_film": {"cross-section_in_Mb_at_every_0.5_eV_from_528_eV": {"r²SCAN, whole hole": "0.00 0.00 0.00 0.00 0.00 0.00 0.00 0.01 0.05 0.14 0.31 0.59 0.97 1.18 1.17 1.16 1.09 0.93 0.70 0.51 0.52 0.62 0.67 0.68 0.70 0.66 0.57 0.50 0.45 0.42 0.38 0.35 0.36 0.39 0.39 0.37 0.35 0.37 0.42 0.47 0.47", "r²SCAN, half a hole": "0.00 0.00 0.00 0.00 0.00 0.00 0.01 0.03 0.07 0.15 0.27 0.47 0.69 0.86 1.07 1.25 1.26 1.16 0.92 0.73 0.71 0.71 0.75 0.84 0.90 0.82 0.73 0.68 0.61 0.55 0.48 0.44 0.47 0.49 0.44 0.39 0.38 0.43 0.49 0.52 0.54", "LAK, whole hole": "0.00 0.00 0.00 0.00 0.00 0.00 0.00 0.02 0.06 0.15 0.32 0.59 0.95 1.16 1.19 1.18 1.07 0.86 0.61 0.46 0.48 0.58 0.64 0.65 0.68 0.65 0.54 0.47 0.42 0.40 0.38 0.35 0.36 0.39 0.39 0.37 0.35 0.37 0.42 0.47 0.47"}, "peaks_in_eV_(and_Mb)": {"r²SCAN, whole hole": "534.6 (1.18), 540.0 (0.70), 544.7 (0.40)", "r²SCAN, half a hole": "535.7 (1.28), 539.9 (0.90), 544.4 (0.49)", "LAK, whole hole": "535.2 (1.20), 540.0 (0.68), 544.8 (0.40)"}, "edge_eV": {"r²SCAN, whole hole": 532.85, "r²SCAN, half a hole": 532.95, "LAK, whole hole": 532.82}, "mean_energy_eV": {"r²SCAN, whole hole": 539.0, "r²SCAN, half a hole": 539.37, "LAK, whole hole": 539.0}}, "absorption_with_the_defect": {"cross-section_in_Mb_at_every_0.5_eV_from_528_eV": {"r²SCAN, whole hole": "0.00 0.00 0.00 0.00 0.00 0.00 0.00 0.00 0.00 0.02 0.14 0.51 0.95 1.20 1.37 1.35 1.18 1.05 0.93 0.86 0.81 0.68 0.57 0.50 0.51 0.48 0.39 0.34 0.35 0.35 0.32 0.30 0.34 0.38 0.39 0.45 0.48 0.45 0.41 0.39 0.39", "r²SCAN, half a hole": "0.00 0.00 0.00 0.00 0.00 0.00 0.00 0.00 0.01 0.05 0.14 0.32 0.56 0.86 1.13 1.32 1.40 1.36 1.23 1.10 1.05 0.98 0.79 0.70 0.72 0.62 0.50 0.47 0.49 0.46 0.39 0.39 0.42 0.43 0.48 0.53 0.52 0.49 0.47 0.47 0.47", "LAK, whole hole": "0.00 0.00 0.00 0.00 0.00 0.00 0.00 0.00 0.00 0.03 0.18 0.56 0.93 1.21 1.43 1.39 1.16 0.98 0.85 0.80 0.74 0.59 0.50 0.47 0.49 0.47 0.38 0.34 0.35 0.35 0.32 0.30 0.33 0.37 0.38 0.43 0.46 0.44 0.41 0.39 0.39"}, "peaks_in_eV_(and_Mb)": {"r²SCAN, whole hole": "535.2 (1.39), 545.9 (0.48)", "r²SCAN, half a hole": "536.1 (1.40), 545.7 (0.53)", "LAK, whole hole": "535.2 (1.45), 546.0 (0.46)"}, "edge_eV": {"r²SCAN, whole hole": 533.19, "r²SCAN, half a hole": 533.32, "LAK, whole hole": 533.12}, "mean_energy_eV": {"r²SCAN, whole hole": 538.88, "r²SCAN, half a hole": 539.31, "LAK, whole hole": 538.83}}, "change_from_the_perfect_film_eV": {"edge": {"r²SCAN, whole hole": 0.34, "r²SCAN, half a hole": 0.37, "LAK, whole hole": 0.3}, "mean energy": {"r²SCAN, whole hole": -0.12, "r²SCAN, half a hole": -0.06, "LAK, whole hole": -0.16}}, "run_times": ["r²SCAN ground state, with core levels and field gradients, in VASP, 2 runs (167 to 168 atoms): 471 to 762 s each on 16 vCPUs (AMD EPYC, Intel Xeon).", "r²SCAN single point with a core hole, and its absorption at that density, in VASP, 2 runs (167 to 168 atoms): 2,017 to 2,384 s each on 16 vCPUs (Intel Xeon).", "r²SCAN single point with half a core hole, and its absorption at that density, in VASP, 2 runs (167 to 168 atoms): 1,727 to 1,801 s each on 16 vCPUs (AMD EPYC, Intel Xeon).", "LAK single point with a core hole, and its absorption at that density, in VASP, 2 runs (167 to 168 atoms): 1,399 to 1,849 s each on 16 vCPUs (Intel Xeon).", "LAK ground state, with core levels and field gradients, in VASP, 2 runs (167 to 168 atoms): 626 to 842 s each on 16 vCPUs (AMD EPYC)."]}